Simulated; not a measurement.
{"formula": "SnTa2O6", "space_group": "C2/m", "property": "large polarons", "method": {"name": "r²SCAN, by Fröhlich's model and Feynman's solution of it, from the band masses, the Born charges and the vibrations at Γ", "program": "dft", "known_error": "In our tests on six simple semiconductors and halides, the electrons' coupling lay within 20% of the value that follows from measurements in five (listed by Devreese, arXiv:cond-mat/0004497) and was half of it in CuCl (whose measured phonon we took from memory), and holes, edges of d or f bands and compounds of Pb, Bi or Po weren't tested."}, "notes": ["The values leave out spin–orbit coupling.", "The remaining notes are on the crystal's structure and ground state.", "The gap in r²SCAN is typically 20 to 30% too narrow, by our tests."], "caution": "Some of these results are doubtful; see the notes after them.", "values": {"electron_frohlich_coupling": null, "electron_polaron_binding_meV": null, "electron_polaron_mass_m_e": null, "hole_frohlich_coupling": null, "hole_polaron_binding_meV": null, "hole_polaron_mass_m_e": null, "mean_longitudinal_polar_phonon_meV": null}, "structure": {"cell": {"a": 9.992, "b": 3.847, "c": 7.475, "beta": 114.89}, "sites": [["Sn", "2a", 0, 0, 0], ["Ta", "4i", 0.1765, 0, 0.6187], ["O", "4i", 0.0126, 0, 0.6768], ["O", "4i", 0.3002, 0, 0.4361], ["O", "4i", 0.3273, 0, 0.8654]], "relaxed_in": "r²SCAN", "starting_structure": "a calculated one from the Open Quantum Materials Database"}, "ground_state": {"method": "r²SCAN", "program": "dft", "energy_above_hull_meV_per_atom": 108, "magnetic_order": "none"}, "notes_on_the_results": {"notes": ["A vibration at Γ is imaginary, at 102i cm⁻¹, so the crystal would distort. That vibration's kinetic energy is 66% Sn and 27% O. The model can't be solved with that vibration. ε∞, which doesn't depend on the vibrations, is 4.89.", "The remaining notes are on the crystal's structure and ground state.", "The crystal lies 108 meV per atom above another structure of this formula, one from the Materials Project in space group C2/c."]}, "run_times": {"this_property": ["r²SCAN DFPT Γ-point phonons, permittivity and Born charges with their ground state (9 atoms, 120 k-points, further k-points of its own for the field's response): 18 s on 16 vCPUs (AMD EPYC).", "r²SCAN single point with band energies, 5 runs (9 atoms, 72 k-points): from 4 s (bands at 10 k-points) to 9 s (bands at 105 k-points) on 4 vCPUs (AMD EPYC), summing to 26 s.", "r²SCAN single point with band energies (9 atoms, 72 k-points, bands at 197 k-points): 7 s on 16 vCPUs (AMD EPYC).", "Together these used 8.4 vCPU-minutes."]}}